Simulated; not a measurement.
{"title": "The resistivity that dilute Cu adds to TaSi2", "method": "Plane-wave PAW DFT in our DFT code, at 570 eV with a Fermi–Dirac smearing of 0.1 eV. In a small cell of 72 sites, r²SCAN relaxed each defect from one or more shaken starts with no symmetry, and the lowest end was searched for lower electronic and magnetic states in each functional but LAK, which is run without spin, and only where r²SCAN finds no moment. A moment that gains under 0.01 eV is dropped. That form, and up to two within 0.2 eV of it, were then relaxed with their symmetry held in a large cell of 243 sites at the crystal's own lattice, which chose between them. The resistivity is that of a lone defect in the infinite metal, to all orders in the large cell's self-consistent potential (on 3×3×3 k-points), and is averaged over its equivalent sites and orientations. One at.% is one defect for each 100 of the crystal's atoms. PBEsol, RPBE and LAK take the same structure, scaled to their own volume of the crystal. It's the cold, dilute limit, with no phonons, clusters or Kondo effect, and with no spin–orbit coupling unless that is named.", "our tests": "In our r²SCAN tests on about ten symmetric defects in six good metals, a denser mesh or a smearing of 0.04 eV changed the resistivity by at most 2%, and a cell of half the size by at most 4% (or 5% for one very weak scatterer). On 28 impurities' places, about twice as many fresh starts of the same kinds found nothing lower by more than about 0.01 eV, but other kinds of start often did. The functionals' spread is no bound on the error. Where H, B, C, N, O, F, P, S, Cl or Ar stands for a host atom, it was also searched from farther off that site. That found a lower form or pair at about one site in five, as their records say. Other guests had that search only in a few roomy hosts. About 600 of the searched sites also had a wider search in VASP, which led to a still lower form or pair at about 4% of them, so some of the rest probably have one too.", "lab check": "This method passed its lab check on elemental metals. The main method differed from the measured residual resistivities of 67 solutes and vacancies, in 12 elemental metals, by 30% on average, where our limit for passing is 35%. The 6 vacancies were off by a factor of 1.6 on average (5 too high), and the 12 solutes in cobalt by a factor of 1.6 on average (11 too low). The worst was a magnetic solute, too low by a factor of 4.9 in r²SCAN, but within a quarter in three other functionals. The main method differed from 6 less certain values, among them Ru's only two, by a factor of 2.3 on average. We found no measurement for Rh, Ir or a compound.", "host": {"formula": "TaSi2", "structure": "C40", "space group": "P6_222 (180)", "a, b and c in r²SCAN, Å": [4.776, 4.776, 6.56]}, "defects": [{"defect": "Cu on the Ta site", "the added resistivity in the dilute limit, in µΩ·cm per at.%, as a mean over directions": {"r²SCAN": 72.1, "PBEsol": 71.1, "RPBE": 70.4, "LAK": 69.6}, "the methods' range, as % of their mean": 4, "that resistivity along each axis, in r²SCAN": {"a": 88.6, "c": 39.0}, "that resistivity from the small cell, in r²SCAN": {"relaxed": 72.2, "with the host's atoms left on their sites": 75.8, "relaxed, with spin–orbit coupling": 70.6}, "the relaxed defect, in r²SCAN": {"nearest atoms' distances from it, Å (and those of their sites in the perfect crystal)": ["1 Si at 2.44 (2.32)", "2 Si at 2.49 (2.52)", "2 Si at 2.53 (2.52)", "2 Si at 2.69 (2.77)", "2 Si at 2.96 (3.00)", "2 Ta at 2.96 (2.94)"], "largest move of a host atom, Å": 0.13, "distance from the site's middle, Å": 0.5, "swelling of the crystal at a fixed number of sites, Å³, from the stress": -1.1, "Bader charge, e": 0.01, "host atoms' median Bader charges, e": {"Ta": 0.94, "Si": -0.47}}, "search": {"starts": 1}}, {"defect": "Cu on the Si site", "the added resistivity in the dilute limit, in µΩ·cm per at.%, as a mean over directions": {"r²SCAN": 29.9, "PBEsol": 29.3, "RPBE": 28.4, "LAK": 28.9}, "the methods' range, as % of their mean": 5, "that resistivity along each axis, in r²SCAN": {"a": 35.1, "c": 19.4}, "that resistivity from the small cell, in r²SCAN": {"relaxed": 31.1, "with the host's atoms left on their sites": 36.9, "relaxed, with spin–orbit coupling": 31.5}, "the relaxed defect, in r²SCAN": {"nearest atoms' distances from it, Å (and those of their sites in the perfect crystal)": ["2 Si at 2.49 (2.57)", "1 Si at 2.59 (2.68)", "2 Ta at 2.66 (2.59)", "2 Si at 2.67 (2.80)", "2 Ta at 2.79 (2.75)", "1 Ta at 2.83 (2.77)"], "largest move of a host atom, Å": 0.12, "distance from the site's middle, Å": 0.06, "swelling of the crystal at a fixed number of sites, Å³, from the stress": 1.2, "Bader charge, e": -0.32, "host atoms' median Bader charges, e": {"Ta": 0.94, "Si": -0.47}}, "search": {"starts": 1}}], "where it sits": {"about": "Each place's energy over the lowest one's, in eV, with any host atom that it replaces returned to the crystal. Vibrations are left out, and this doesn't say how much dissolves. The energies depend on the host's chemical potentials, and are given at the two outer bounds, where one of its own point defects costs nothing. A compound that forms a second phase first can stop an eV or more short of either. A functional is left out if those defects lack it, or if in it they would form by themselves. A place that is lowest at both bounds is lowest at any composition, and otherwise these don't settle it. From the small cell to the large one, the difference between the host's two chemical potentials moves in r²SCAN by about 0.3 eV at the bound that is rich in Si, so these energies may not have converged.", "at the bound that is rich in Ta": {"on the Ta site": {"r²SCAN": 4.52, "PBEsol": 4.35, "RPBE": 4.15}, "on the Si site": {"r²SCAN": 0.0, "PBEsol": 0.0, "RPBE": 0.0}}, "at the bound that is rich in Si": {"on the Ta site": {"r²SCAN": 0.0, "PBEsol": 0.0, "RPBE": 0.0}, "on the Si site": {"r²SCAN": 1.71, "PBEsol": 1.87, "RPBE": 1.48}}, "halfway between those": {"on the Ta site": {"r²SCAN": 1.41, "PBEsol": 1.24, "RPBE": 1.33}, "on the Si site": {"r²SCAN": 0.0, "PBEsol": 0.0, "RPBE": 0.0}}}, "series": ["The resistivity of Cu in place of an atom in conductors for wiring", "The resistivity of foreign atoms on the Ta site of TaSi2", "The resistivity of foreign atoms on the Si site of TaSi2"], "structures, in r²SCAN": {"crystal": {"primitive vectors, Å": [[4.7755, 0.0, 0.0], [-2.3878, 4.1357, 0.0], [0.0, 0.0, 6.5604]], "atoms, Å": ["Ta -1.1939 2.0679 1.0934", "Ta 1.1939 2.0679 5.467", "Ta 2.3878 0 3.2802", "Si 2.3878 2.8239 3.2802", "Si -1.2517 3.4798 5.467", "Si 1.2517 3.4798 1.0934", "Si 0 1.3119 3.2802", "Si 3.6394 0.6559 5.467", "Si 1.1361 0.6559 1.0934"], "supercell, in primitive vectors": [[3, 0, 0], [0, 3, 0], [0, 0, 3]]}, "Cu on the Ta site": {"place in the crystal, Å": [-1.194, 2.068, 1.093], "nearest atoms, from there": ["Cu 0.433 0.25 0", "Si -1.136 0.646 2.152", "Si -0.009 -1.307 -2.152", "Si 1.138 -0.699 2.187", "Si -0.036 1.335 -2.187", "Si -2.303 1.384 -0.021", "Si 0.047 -2.686 0.021", "Si 2.348 -1.406 -0.018", "Si -0.044 2.736 0.018", "Si -2.467 -1.424 0", "Si 2.545 1.469 0", "Ta 2.395 0.01 -2.2", "Ta 1.206 2.069 2.2", "Ta -1.206 -2.071 2.212", "Ta -2.396 -0.009 -2.212", "Si -1.184 3.37 2.193", "Si 2.326 -2.71 -2.193", "Si -2.336 2.715 -2.193", "Si 1.183 -3.381 2.193", "Si -3.578 -0.761 2.187", "Si -2.448 -2.718 -2.187", "Si 3.586 0.754 2.193", "Si 2.446 2.729 -2.193", "Si -0.065 1.404 4.37", "Si 1.183 -0.758 -4.37", "Si 0.054 -1.413 4.388", "Si -1.197 0.753 -4.388"]}, "Cu on the Si site": {"place in the crystal, Å": [2.388, 2.824, 3.28], "nearest atoms, from there": ["Cu 0 -0.058 0", "Si -1.096 0.632 -2.121", "Si 1.096 0.632 2.121", "Si 0 2.529 0", "Ta -1.223 -0.759 2.254", "Ta 1.223 -0.759 -2.254", "Si -2.286 -1.444 -0.011", "Si 2.286 -1.444 0.011", "Ta -2.424 1.331 0.002", "Ta 2.424 1.331 -0.002", "Ta 0 -2.885 0", "Si -1.127 1.95 2.171", "Si 1.127 1.95 -2.171", "Si 1.222 -2.144 2.177", "Si -1.222 -2.144 -2.177", "Ta -1.191 3.385 -2.185", "Ta 1.191 3.385 2.185", "Ta -3.585 -0.761 -2.186", "Ta 3.585 -0.761 2.186", "Si -3.638 0.656 2.194", "Si 3.638 0.656 -2.194", "Si -1.258 -3.477 2.196", "Si 1.258 -3.477 -2.196", "Si -1.131 0.669 4.386", "Si 1.131 0.669 -4.386", "Ta -1.19 -0.754 -4.374", "Ta 1.19 -0.754 4.374"]}}, "run_times": ["r²SCAN relaxation of the perfect crystal in our DFT code (9 atoms): 12 s on 8 vCPUs (AMD EPYC).", "r²SCAN relaxations from several starts, without symmetry, in our DFT code, 2 runs (72 atoms): 498 to 510 s each on 16 vCPUs (AMD EPYC).", "r²SCAN search for lower electronic states in our DFT code, 2 runs (72 atoms): 501 to 968 s each on 16 vCPUs (AMD EPYC, Intel Xeon Platinum 8488C).", "PBEsol stresses of the perfect crystal, for its volume, in our DFT code (9 atoms): 28 s on 8 vCPUs (AMD EPYC).", "PBEsol search for lower electronic states in our DFT code, 2 runs (72 atoms): 252 to 508 s each on 16 vCPUs (AMD EPYC, Intel Xeon).", "RPBE stresses of the perfect crystal, for its volume, in our DFT code (9 atoms): 27 s on 8 vCPUs (AMD EPYC).", "RPBE search for lower electronic states in our DFT code, 2 runs (72 atoms): 182 to 404 s each on 16 vCPUs (AMD EPYC 9R45, Intel Xeon 6975P-C).", "r²SCAN relaxation in our DFT code, in which at least one calculation stopped for want of memory, 2 runs: 698 to 819 s each on 16 vCPUs (Intel Xeon, Intel Xeon 6975P-C).", "r²SCAN relaxation in our DFT code, 2 runs (243 atoms): 28 to 41 s each on one H100.", "r²SCAN residual resistivity in our DFT code, 5 runs (72 to 243 atoms): 147 to 1,407 s each on 16 vCPUs (AMD EPYC, AMD EPYC 9755, Intel Xeon, Intel Xeon 6975P-C).", "PBEsol residual resistivity in our DFT code, in which at least one calculation stopped for want of memory, 2 runs: 102 to 226 s each on 16 vCPUs (Intel Xeon).", "PBEsol residual resistivity in our DFT code, 2 runs (243 atoms): 31 to 37 s each on one H100.", "RPBE residual resistivity in our DFT code, in which at least one calculation stopped for want of memory: 128 s on 16 vCPUs (AMD EPYC).", "RPBE residual resistivity in our DFT code (243 atoms): 34 s on one H100.", "LAK stresses of the perfect crystal, for its volume, in our DFT code (9 atoms): 35 s on 8 vCPUs (AMD EPYC).", "LAK residual resistivity in our DFT code, in which at least one calculation stopped for want of memory, 2 runs: 139 to 408 s each on 16 vCPUs (Intel Xeon 6975P-C).", "LAK residual resistivity in our DFT code, 2 runs (243 atoms): 35 to 43 s each on one H100.", "r²SCAN+SOC residual resistivity in our DFT code, in which at least one calculation stopped for want of memory, 2 runs: 92 to 189 s each on 16 vCPUs (AMD EPYC, Intel Xeon Platinum 8488C).", "r²SCAN+SOC residual resistivity in our DFT code, 2 runs (72 atoms): 46 to 48 s each on one H100.", "r²SCAN single point on the perfect supercell in our DFT code, 2 runs (72 to 243 atoms): 21 to 67 s each on 16 vCPUs (AMD EPYC).", "PBEsol single point on the perfect supercell in our DFT code (243 atoms): 89 s on 16 vCPUs (AMD EPYC).", "RPBE single point on the perfect supercell in our DFT code (243 atoms): 66 s on 16 vCPUs (AMD EPYC).", "r²SCAN stresses of the perfect crystal, for its volume, in our DFT code (9 atoms): 31 s on 8 vCPUs (AMD EPYC).", "r²SCAN residual resistivity in our DFT code, in which at least one calculation stopped for want of memory: 719 s on 16 vCPUs (Intel Xeon 6975P-C).", "r²SCAN residual resistivity in our DFT code (243 atoms): 33 s on one H100.", "RPBE residual resistivity in our DFT code (243 atoms): 1,210 s on 16 vCPUs (Intel Xeon)."]}